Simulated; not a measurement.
{"formula": "MgSnP2", "space_group": "I-42d", "property": "point defect", "of": {"defect": "P vacancy"}, "method": {"name": "r²SCAN supercell at one k-point, searched from several starting structures in PBEsol, corrected for its size, and set against HSE06's band edges", "program": "VASP 6.6.1, with our DFT code for the band edges and the permittivity, and pydefect 0.10.1 for the correction", "known_error": "Seven anion vacancies' levels were 0.6 eV from measured ones on average; formation energies were 0.5 eV off for Schottky and Frenkel pairs, nearly all in halides, and a like calculation of neutral oxygen vacancies was 0.8 eV off."}, "notes": ["Charges from +3 to −1 were calculated, in a supercell of 48 atoms whose images lie 11.0 Å apart. There, at one mean-value k-point, away from Γ, VASP relaxed 13 defect structures with PBEsol, and then, with r²SCAN, the best at each charge that the defect held. A relaxation stops, often at its first step in the second functional, once it is predicted to gain under 4 meV more in the first or 8 meV in the second, and that gain is counted. One that runs out of steps may have up to 50 meV left. The size correction (after Kumagai and Oba) uses a static permittivity of 10.4 to 11.1 by axis.", "The remaining notes are on the crystal's structure and ground state.", "The gap in r²SCAN is typically 20 to 30% too narrow, by our tests."], "values": {"host_band_gap_eV": 2.09, "stable_charges": [1, 0, -1], "transition_levels": [{"charges": "+1/0", "above_valence_band_eV": 0.85, "below_conduction_band_eV": 1.24}, {"charges": "0/-1", "above_valence_band_eV": 1.22, "below_conduction_band_eV": 0.87}], "formation_energy_with_fermi_level_at_valence_band_top_eV": {"+3": 1.18, "+2": 1.19, "+1": 1.05, "0": 1.9, "-1": 3.12}, "formation_energy_with_fermi_level_in_mid_gap_eV": 1.9, "growth_for_these_energies": {"favours_the_defect": "most", "chemical_potentials_from_elements_at_0_K_eV": {"P": -0.22}, "in_equilibrium_with": ["elemental Sn", "solid Mg₃P₂ from the Materials Project"]}, "opposite_growth": {"chemical_potentials_from_elements_at_0_K_eV": {"P": -0.17}, "in_equilibrium_with": ["elemental Sn", "solid MgP₄ from the Materials Project"], "adds_to_formation_energy_eV": 0.05}, "unpaired_electrons": {"+1": 0, "0": 1, "-1": 0}, "capture_of_a_carrier": {"charge_before": -1, "captures": "hole", "zero_phonon_line_eV": 1.22, "relaxation_energy_eV": 0.26, "mean_phonon_energy_meV": 21, "huang_rhys_factor": 12.9, "classical_barrier_to_nonradiative_capture_eV": 0.86, "emission_peak_if_radiative_eV": 0.96, "emission_width_at_300_K_eV": 0.28}}, "structure": {"cell": {"a": 5.901, "c": 11.496}, "sites": [["Mg", "4a", 0, 0, 0], ["Sn", "4b", 0, 0, 0.5], ["P", "8d", 0.2537, 0.25, 0.125]], "relaxed_in": "r²SCAN", "starting_structure": "a calculated one from the Materials Project"}, "ground_state": {"method": "r²SCAN", "program": "our DFT code", "energy_above_hull_meV_per_atom": 0, "magnetic_order": "none"}, "notes_on_the_results": {"notes": ["Aligned by the mean electrostatic potential, HSE06's valence-band top lies 0.27 eV below r²SCAN's, and its conduction-band bottom 0.06 eV above r²SCAN's, whose gap is 1.76 eV with the supercell's settings. These values leave out spin–orbit coupling, which hardly changes the ground state's gap. Unless it is said below, a deep level stays put while those edges move, so its depth changes by that edge's shift.", "At a charge of +1, its 2 nearest Sn (at first 2.52 Å away) move about 0.2 Å inwards, and its 2 nearest Mg (at first 2.55 Å away) move about 0.35 Å outwards. At a charge of 0, with one unpaired electron and 70% of the atoms' spin on two Sn and two P, its 2 nearest Sn (at first 2.52 Å away) move about 0.25 Å inwards, and its 2 nearest Mg (at first 2.55 Å away) move about 0.2 Å outwards. At a charge of −1, its 2 nearest Sn (at first 2.52 Å away) move about 0.3 Å inwards, and its 2 nearest Mg (at first 2.55 Å away) move about 0.05 Å inwards.", "At a charge of +3 it or the atoms near it can rearrange, but the best such structure that was found misses being stable by 0.13 eV where it comes nearest: its 2 nearest Sn (at first 2.52 Å away) move about 0.55 Å outwards, and its 2 nearest Mg (at first 2.55 Å away) move about 0.45 Å outwards.", "At a charge of −1 the defect can capture a hole from the valence-band top, which frees 1.22 eV. The atoms then move, by 4.6 amu^½ Å in mass-weighted distance, and give 0.26 eV to phonons, so the emission peaks at 0.96 eV. Of that relaxation, 0.05 eV is the correction for the cell's size, mostly for the ions' polarisation beyond it. The motion and its forces are only those within the cell. By the forces that set off that motion, the phonons' mean energy is 21 meV, and so the Huang–Rhys factor is 13. That makes the band 0.17 eV wide at half its height in the cold, and 0.28 eV at 300 K. The two states' parabolas cross 0.86 eV up, which is the classical barrier to capture without light. Any error in HSE06's gap passes into these energies. Stiff modes rule the phonons' mean energy, so the Huang–Rhys factor is a lower bound. In our tests in GaN, this method's emission peaks were 0.15 to 0.9 eV too low."]}, "run_times": {"this_property": ["Our DFT code, r²SCAN single point (8 atoms, 75 k-points): 9 s on 4 vCPUs (Intel Xeon Platinum 8488C).", "Our DFT code, HSE06 single point with band energies (8 atoms, 75 k-points, bands at 3 k-points): 26 s on 16 vCPUs (AMD EPYC).", "Our DFT code, r²SCAN single point with band energies (8 atoms, 5×5×5 k-mesh, bands at 4 k-points): 4 s on 4 vCPUs (AMD EPYC 9R45).", "Our DFT code, r²SCAN DFPT Γ-point phonons, permittivity and Born charges with their ground state (8 atoms, 75 k-points, 7×7×7 k-mesh for the density and further k-points of its own for the field's response): 73 s on 4 vCPUs (Intel Xeon 6975P-C).", "pydefect, finite-size charge corrections, 15 runs: 2 to 4 s each on 4 vCPUs, summing to 33 s.", "Its runs, timed or not, include those on the perfect crystal, and any on an element, but not those behind its hull of competing phases."]}}